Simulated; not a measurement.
{"material": "3 layers of H-MoTe₂, stacked as AbA BcB CaC", "series": ["3 layers of H-MoTe₂: the stacking changes", "H-MoTe₂ in rhombohedral (ABC) stacking: the number of layers changes"], "method": "Plane-wave PAW DFT in VASP, with static nuclei and a dipole correction, for a free-standing stack. It's relaxed in r²SCAN+rVV10 at 380 eV and 12×12 k-points, and again in each of rev-vdW-DF2, optB86b-vdW and LDA, on that method's own lattice. The lattice is the lone layer's. HSE06-D3(BJ) gives single points on the r²SCAN+rVV10 structures, at 350 eV and 9×9 k-points. Levels are generalised Kohn–Sham ones, on the mesh and the lines of symmetry, or for HSE06 on its mesh and at the main method's edges and valleys. Spin–orbit coupling is left out unless it's named, and starts with spin were tried in r²SCAN+rVV10. Each layer's type of structure is assumed, and it may never have been made in that form. The stacking is chosen, and keeps its threefold symmetry. It needn't be the lowest. The FFT grids are set by hand, so that compared runs share them, and VASP warns wherever one is under its accurate size.", "definitions": "A stacking's letters are its planes' sites from the bottom, with capitals for the anions and a space between layers. Two layers are parallel if the sites run the same way from the first plane of each to its second. The binding energy is against the layers alone on the same lattice, per area of one interface, and a spacing is between the facing planes of atoms. The potential's step is the electrostatic potential in the vacuum above less that below, and so is positive where the dipole points up. An electron's vacuum level is that much higher below than above. The polarisation is the dipole per area, which is ε₀ times the step. The moved electrons are those that cross the middle of a gap as the layers are put together.", "known_errors": ["Against measurements, r²SCAN+rVV10's mean absolute error, as a share of their mean, is 16% for the steps of BN's and four dichalcogenides' parallel stacks of 2 to 6 layers (chiefly Wang et al., arXiv:2108.07659, and Cao et al., arXiv:2407.20303; 14 values, mostly too low; 18% in changes between like cases, with 13 of 16 the right way; mark met); 0.3% for hexagonal layers' lattice constants, against their bulk crystals' (11 values, mostly too high; 2.2% in changes between like cases, with 53 of 53 the right way; mark met); 1.6% for the distances between layers' middles, against their bulk crystals' (13 values, mostly too high; 3.4% in changes between like cases, with 67 of 67 the right way; mark met). The marks are our own, and were set beforehand.", "r²SCAN+rVV10's steps are 10% off measured ones in bilayers and 20% in thicker stacks, for BN and dichalcogenides. It puts MoS₂'s above those of WS₂, MoSe₂ and WSe₂, where the one study of all four puts it lowest.", "The LDA has no long-range dispersion. Its binding energies in an early sample of bilayers differ from r²SCAN+rVV10's by 34% (144 cases, mostly below, and 50% at worst).", "Band edges and gaps weren't checked against measurements. These methods' gaps, HSE06's included, are usually under a free layer's quasiparticle gap."], "layers": [{"layer": "H-MoTe₂", "structure": "trigonal prismatic (H)", "r²SCAN+rVV10": {"own_lattice_constant_A": 3.536, "strain_percent": 0.0, "size_of_its_own_step_V": 0.0}}], "each_layer_against_the_one_below": ["parallel", "parallel"], "lattice_constant_A": {"r²SCAN+rVV10": 3.536, "LDA": 3.465}, "spacings_from_the_bottom_A": {"r²SCAN+rVV10": [3.566, 3.567], "LDA": [3.333, 3.334]}, "potential's_step_mV": {"r²SCAN+rVV10": -105.0, "LDA": -139.2, "HSE06-D3(BJ)": -103.7}, "methods_agree_on_its_sign": "yes", "polarisation_pC_per_m": {"r²SCAN+rVV10": -0.93, "LDA": -1.233, "HSE06-D3(BJ)": -0.918}, "rise_of_the_mean_potential_at_the_atoms_from_each_layer_to_the_next_mV": {"r²SCAN+rVV10": [-45.1, -57.3], "LDA": [-54.5, -79.8], "HSE06": [-43.0, -58.7]}, "electrons_moved_up_across_each_gap_1e12_per_cm2": {"r²SCAN+rVV10": [1.45, 1.64]}, "gap_eV": {"r²SCAN+rVV10": 1.074, "LDA": 0.839, "HSE06": 1.402}, "valence_and_conduction_edges_against_the_vacuum_above_eV": {"r²SCAN+rVV10": [-5.068, -3.994], "LDA": [-5.075, -4.236], "HSE06": [-5.206, -3.803]}, "their_places": {"r²SCAN+rVV10": ["Γ, with 13%, 58% and 29% on the layers from the bottom", "K, with 100%, 0% and 0% on the layers from the bottom"], "HSE06": ["K, with 0%, 1% and 99% on the layers from the bottom", "0.60 of the way from Γ to K, with 38%, 46% and 15% on the layers from the bottom"]}, "r²SCAN+rVV10_structure": {"cell_A": [[3.0624, -1.7681, 0.0], [3.0624, 1.7681, 0.0], [0.0, 0.0, 32.0]], "fractional_positions": {"Te": "0.0000 0.0000 0.2200; 0.0000 0.0000 0.3324; 0.3333 0.3333 0.4438; 0.3333 0.3333 0.5562; 0.6667 0.6667 0.6677; 0.6667 0.6667 0.7801", "Mo": "0.3333 0.3333 0.2761; 0.6667 0.6667 0.5000; 0.0000 0.0000 0.7239"}}, "run_times": ["r²SCAN+rVV10 relaxation in VASP, 3 runs (3 atoms): 48 to 120 s each on 8 vCPUs (AMD EPYC, Intel Xeon).", "r²SCAN+rVV10 relaxation in VASP (9 atoms): 515 s on 16 vCPUs (AMD EPYC).", "r²SCAN+rVV10 single point and bands in VASP (9 atoms): 241 s on 16 vCPUs (AMD EPYC).", "rev-vdW-DF2 relaxation in VASP, 3 runs (3 to 9 atoms): 64 to 290 s each on 8 vCPUs (AMD EPYC).", "rev-vdW-DF2 single point and bands in VASP (9 atoms): 106 s on 16 vCPUs (AMD EPYC).", "rev-vdW-DF2 single point and bands with spin–orbit coupling in VASP (9 atoms): 419 s on 32 vCPUs (AMD EPYC).", "optB86b-vdW relaxation in VASP, 3 runs (3 to 9 atoms): 65 to 223 s each on 8 vCPUs (AMD EPYC, Intel Xeon).", "optB86b-vdW single point and bands in VASP (9 atoms): 116 s on 16 vCPUs (AMD EPYC).", "LDA relaxation in VASP, 3 runs (3 to 9 atoms): 40 to 341 s each on 8 vCPUs (AMD EPYC).", "LDA single point and bands in VASP (9 atoms): 96 s on 16 vCPUs (AMD EPYC).", "r²SCAN+rVV10 single points with spin in VASP (9 atoms): 646 s on 16 vCPUs (AMD EPYC).", "r²SCAN+rVV10 single points of the layers, together and alone, in VASP (9 atoms): 252 s on 16 vCPUs (AMD EPYC).", "HSE06-D3(BJ) single point in VASP (9 atoms): 3,370 s on 32 vCPUs (Intel Xeon)."]}